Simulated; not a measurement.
{"formula": "CsK2Sc(PO4)2", "space_group": "P-3m1", "property": "electric field gradients and quadrupole couplings", "method": {"name": "r²SCAN", "program": "dft", "known_error": "In our tests on 74 crystals, 83 quadrupole couplings of various elements lay typically 10% from the measured ones, and within 25% four times in five, though small ones can be far off."}, "notes": ["The gradients are for atoms at rest. Vzz is the tensor's principal value of largest size. A coupling is the size of eQVzz/h, for the isotope's tabulated quadrupole moment Q (Stone, IAEA, INDC(NDS)-0833, 2021). A site's number counts its element's sites in the structure's order.", "The remaining notes are on the crystal's structure and ground state.", "The gap in r²SCAN is typically 20 to 30% too narrow, by our tests."], "structure": {"cell": {"a": 5.507, "c": 7.863}, "sites": [["Cs", "1a", 0, 0, 0], ["K", "2d", "1/3", "2/3", 0.2563], ["Sc", "1b", 0, 0, 0.5], ["P", "2d", "1/3", "2/3", 0.7201], ["O", "2d", "1/3", "2/3", 0.9125], ["O", "6i", 0.1807, 0.8193, 0.6519]], "relaxed_in": "r²SCAN", "starting_structure": "a measured one from the Crystallography Open Database"}, "values": {"sites": {"Cs": {"Vzz_1e21_V_per_m2": -0.27, "asymmetry": 0.0, "isotope": "133Cs", "quadrupole_coupling_size_MHz": 0.022, "highest_NQR_line_MHz": 0.005}, "K": {"Vzz_1e21_V_per_m2": 0.31, "asymmetry": 0.0, "isotope": "39K", "quadrupole_coupling_size_MHz": 0.446, "highest_NQR_line_MHz": 0.223}, "Sc": {"Vzz_1e21_V_per_m2": 1.45, "asymmetry": 0.0, "Vzz_axis": "along c", "isotope": "45Sc", "quadrupole_coupling_size_MHz": 7.73, "highest_NQR_line_MHz": 1.66}, "P": {"Vzz_1e21_V_per_m2": -2.6, "asymmetry": 0.0}, "O1": {"Vzz_1e21_V_per_m2": 7.67, "asymmetry": 0.0, "isotope": "17O", "quadrupole_coupling_size_MHz": 4.75, "highest_NQR_line_MHz": 1.42}, "O2": {"Vzz_1e21_V_per_m2": 9.04, "asymmetry": 0.06, "isotope": "17O", "quadrupole_coupling_size_MHz": 5.6, "highest_NQR_line_MHz": 1.68}}}, "ground_state": {"method": "r²SCAN", "program": "dft", "energy_above_hull_meV_per_atom": 0, "magnetic_order": "none"}, "run_times": {"this_property": ["r²SCAN single point with electric field gradients (14 atoms, 240 k-points): 10 s on 4 vCPUs (AMD EPYC)."]}}